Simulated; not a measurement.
{"formula": "La2NiSb2", "space_group": "P6_3/mmc", "property": "band gap", "method": {"name": "HSE06, without phonons or spin–orbit coupling, but for the values that name the coupling", "program": "dft", "known_error": "In our tests HSE06 closed several narrow gaps, of up to 0.3 eV, and an optical one of 0.75 eV. A zero can also be false where the real crystal has a lower symmetry."}, "structure": {"cell": {"a": 4.477, "c": 16.012}, "sites": [["La", "4f", "1/3", "2/3", 0.6211], ["Ni", "2b", 0, 0, 0.25], ["Sb", "2a", 0, 0, 0], ["Sb", "2c", "1/3", "2/3", 0.25]], "relaxed_in": "r²SCAN+rVV10", "starting_structure": "a calculated one from the Alexandria database"}, "values": {"band_gap_eV": 0.0, "band_gap_with_spin_orbit_eV": 0.0}, "ground_state": {"method": "r²SCAN+rVV10", "program": "dft", "energy_above_hull_meV_per_atom": 45, "band_gap_eV": 0.0, "band_gap_with_spin_orbit_eV": 0.0, "magnetic_order": "none"}, "notes_on_the_results": {"notes": ["The valence and conduction bands overlap, by at least 0.40 eV.", "When HSE06 is made self-consistent with spin–orbit coupling, any gap is still under 0.05 eV."]}, "run_times": {"this_property": ["HSE06 single point (10 atoms, 72 k-points): 26 s on 16 vCPUs (AMD EPYC).", "HSE06+SOC single point (10 atoms, 72 k-points): 3.5 min on 16 vCPUs (AMD EPYC).", "Together these used 63 vCPU-minutes."]}}